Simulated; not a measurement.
{"formula": "ScZr2Ir3", "space_group": "P-3m1", "property": "orbital make-up of the electronic states", "method": {"name": "r²SCAN, with Löwdin's projections of the states", "program": "our DFT code", "known_error": "In our tests on 61 crystals, our DFT code and VASP agreed within 0.05 eV on a centre and 1 point on a share nine times in ten, but another choice of orbitals often changes a share by 10 to 60% of itself, and typically moves a centre by 0.1 eV, or by 0.3 for an early metal's d and 0.7 for a metal's p."}, "notes": ["Our DFT code projects the states on free atoms' orbitals, made orthogonal by Löwdin's method, and our own script averages over energy, so counts and shares are approximate.", "A shell's centre is the mean energy of the middle 80% of its filled states, over all its element's atoms, and its marks are the means around their 10% and 90% points. Its count includes its share of the bonds, so a formally empty shell has one too.", "Energies are from the Fermi level, and states are counted down to −12 eV, or −17 for Sc 3d and Zr 4d. A shell may have gaps between its marks, so its centre is a mean and needn't be a level. Weight in a distant band can pull a mark far out, and the centre too.", "Densities of states are of both spins, and are converged to about 5%, except beside narrow peaks and in dips. Those at the Fermi level are averaged over about 0.1 eV, so beside a steep edge they take in its tail.", "The rest of the states lies in shells that aren't named, such as most elements' outer s, or in no orbital, as between the atoms. Most metals' empty p shells aren't projected on, so their neighbours' counts and shares take in part of that weight.", "The d shell of Sc is wide enough to take in part of the neighbours' states, so its weight in the filled states and at the Fermi level can be too high.", "These states are calculated without spin–orbit coupling, which would split Ir 5d."], "structure": {"cell": {"a": 4.629, "c": 5.667}, "sites": [["Sc", "1a", 0, 0, 0], ["Zr", "2d", "1/3", "2/3", 0.3271], ["Ir", "1b", 0, 0, 0.5], ["Ir", "2d", "1/3", "2/3", 0.8278]], "relaxed_in": "r²SCAN", "starting_structure": "a calculated one from the Alexandria database"}, "values": {"filled_shells": {"Sc 3d": {"electrons_per_atom": 1.8, "centre_eV": -3.27, "lower_mark_eV": -5.3, "upper_mark_eV": -1.0}, "Zr 4d": {"electrons_per_atom": 3.0, "centre_eV": -3.63, "lower_mark_eV": -5.5, "upper_mark_eV": -1.1}, "Ir 5d": {"electrons_per_atom": 8.0, "centre_eV": -3.44, "lower_mark_eV": -4.9, "upper_mark_eV": -1.7}}, "states_at_the_fermi_level_per_eV_per_atom": 0.83, "mean_states_per_eV_per_atom_in_ranges_from_the_fermi_level": {"−1.5 to 0 eV": 0.36, "−0.3 to 0 eV": 0.86, "0 to 0.3 eV": 0.84, "0 to 1.5 eV": 1.1}, "shares_at_the_fermi_level_percent": {"Ir 5d": 51, "Zr 4d": 25, "Sc 3d": 8, "the rest": 15}, "states_at_the_fermi_level_per_eV_per_atom_of_its_element": {"Sc 3d": 0.4, "Zr 4d": 0.63, "Ir 5d": 0.84}}, "ground_state": {"method": "r²SCAN", "program": "our DFT code", "energy_above_hull_meV_per_atom": 84, "magnetic_order": "none"}, "notes_on_the_results": {"notes": ["Within 1.5 eV of the Fermi level the density of states, per eV and atom and averaged over about 0.1 eV, is highest (1.46) at +1.20 eV. Within 1.5 eV of the Fermi level it is lowest (0.14) at −0.70 eV."]}, "run_times": {"this_property": ["Our DFT code, r²SCAN single point with density of states (6 atoms, 486 k-points, 3,072-point k-mesh for the density of states): 14 s on 16 vCPUs (Intel Xeon)."]}}